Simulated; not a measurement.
{"formula": "GdCuSi2", "space_group": "Cmcm", "property": "plasma frequency and Fermi velocity", "method": {"name": "r²SCAN", "program": "The DFT code and BoltzTraP2 26.3.1", "known_error": "In our tests on 28 metals, its plasma frequencies missed the measured ones by 13% in the median and were mostly too high, most of all in the magnets Fe and FeSn, at 1.7 and 2.6 times the measured."}, "notes": ["BoltzTraP2 interpolated the bands from 12132 irreducible k-points. The sums over the Fermi surface are at 300 K, without spin–orbit coupling. The plasma frequency is Drude's, unscreened. All electrons are taken to have one mean free path λ, which isn't calculated. Correlations that make electrons heavier are left out.", "These are the figures of the magnetic order that is given, and can change much with that order.", "The remaining notes are on the crystal's structure and ground state.", "r²SCAN can choose the wrong magnetic order in a metal."], "structure": {"cell": {"a": 4.045, "b": 16.658, "c": 4.044}, "sites": [["Gd", "4c", 0, 0.1025, 0.25], ["Cu", "4c", 0, 0.7508, 0.25], ["Si", "4c", 0, 0.3247, 0.25], ["Si", "4c", 0, 0.4648, 0.25]], "relaxed_in": "r²SCAN", "starting_structure": "a calculated one from the Alexandria database"}, "values": {"plasma_frequency_eV": 3.28, "rms_fermi_velocity_1e5_m_per_s": 5.61, "resistivity_times_mean_free_path_1e-16_ohm_m2": 27.1, "lowest_plasma_frequency_eV": 3.11, "highest_plasma_frequency_eV": 3.47, "resistivity_times_mean_free_path_along_best_axis_1e-16_ohm_m2": 25.1, "resistivity_times_mean_free_path_along_worst_axis_1e-16_ohm_m2": 29.7}, "ground_state": {"method": "r²SCAN", "program": "dft", "energy_above_hull_meV_per_atom": 20, "magnetic_order": "antiferromagnetic"}, "notes_on_the_results": {"notes": ["The plasma frequency is 3.47 eV along c, 3.25 along b and 3.11 along a, with a root mean square of 3.28. On their own k-mesh, these sums have 0.22 states per eV and atom at the Fermi level.", "The resistivity times λ is 25.1 × 10⁻¹⁶ Ω m² along c, 27.1 along b and 29.7 along a, with a harmonic mean of 27.1."]}, "run_times": {"this_property": ["r²SCAN single point with band energies, 54 runs (16 atoms, 336 k-points, spin-polarised): from 24 s (bands at 288 k-points) to 3.6 min (bands at 379 k-points) on 16 vCPUs, summing to 71 min.", "BoltzTraP2, band interpolation and Boltzmann transport, 4 runs (16 atoms, 10 bands): from 6 s (88 irreducible k-points) to 16 s (1,513 irreducible k-points) on 4 vCPUs, summing to 38 s.", "BoltzTraP2, band interpolation and Boltzmann transport, 2 runs (16 atoms, 12 bands): 58 s (4,288 irreducible k-points) and 7.0 min (12,132 irreducible k-points) on 32 vCPUs (AMD EPYC).", "Together these used 23 vCPU-hours."]}}